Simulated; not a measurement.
{"formula": "In4Te3Se", "space_group": "P2/c", "property": "plasma frequency and Fermi velocity", "method": {"name": "r²SCAN+rVV10", "program": "The DFT code and BoltzTraP2 26.3.1", "known_error": "In our tests on 28 metals, its plasma frequencies missed the measured ones by 13% in the median and were mostly too high, most of all in the magnets Fe and FeSn, at 1.7 and 2.6 times the measured."}, "notes": ["BoltzTraP2 interpolated the bands from 15981 irreducible k-points. The sums over the Fermi surface are at 300 K, without spin–orbit coupling. The plasma frequency is Drude's, unscreened. All electrons are taken to have one mean free path λ, which isn't calculated. Correlations that make electrons heavier are left out."], "values": {"plasma_frequency_eV": 5.68, "rms_fermi_velocity_1e5_m_per_s": 8.93, "resistivity_times_mean_free_path_1e-16_ohm_m2": 14.3, "lowest_plasma_frequency_eV": 5.5, "highest_plasma_frequency_eV": 5.95, "resistivity_times_mean_free_path_along_best_axis_1e-16_ohm_m2": 13.0, "resistivity_times_mean_free_path_along_worst_axis_1e-16_ohm_m2": 15.1}, "structure": {"cell": {"a": 7.467, "b": 8.645, "c": 7.48, "beta": 109.75}, "sites": [["In", "4g", 0.2539, 0.1325, 0.0078], ["In", "4g", 0.2627, 0.3811, 0.497], ["Te", "2e", 0, 0.1256, 0.25], ["Te", "2e", 0, 0.6235, 0.25], ["Te", "2f", 0.5, 0.8735, 0.25], ["Se", "2f", 0.5, 0.3775, 0.25]], "relaxed_in": "r²SCAN+rVV10", "starting_structure": "a calculated one from the Alexandria database"}, "ground_state": {"method": "r²SCAN+rVV10", "program": "dft", "energy_above_hull_meV_per_atom": 68, "magnetic_order": "none"}, "notes_on_the_results": {"notes": ["The plasma frequency is 5.95 eV at 2° from [10−1], 5.58 along b and 5.50 at 2° from [101], with a root mean square of 5.68. On their own k-mesh, these sums have 0.44 states per eV and atom at the Fermi level.", "The resistivity times λ is 13.0 × 10⁻¹⁶ Ω m² at 3° from [10−1], 14.9 along b and 15.1 at 3° from [101], with a harmonic mean of 14.3."]}, "run_times": {"this_property": ["r²SCAN+rVV10 single point with band energies, 30 runs (16 atoms, 120 k-points): from 21 s (bands at 62 k-points) to 5.8 min (bands at 1,326 k-points) on 16 vCPUs, summing to 59 min.", "BoltzTraP2, band interpolation and Boltzmann transport, 5 runs (16 atoms): from 6 s (7 bands, 62 irreducible k-points) to 32 s (8 bands, 2,652 irreducible k-points) on 4 vCPUs (AMD EPYC), summing to 70 s.", "BoltzTraP2, band interpolation and Boltzmann transport, 2 runs (16 atoms, 8 bands): 2.6 min (7,216 irreducible k-points) and 14 min (15,981 irreducible k-points) on 32 vCPUs.", "Together these used 25 vCPU-hours."]}}